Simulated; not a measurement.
{"formula": "NaSr2InCl8", "space_group": "P2/m", "property": "band gap", "method": {"name": "HSE06, without phonons or spin–orbit coupling, but for the values that name the coupling", "program": "dft"}, "notes": ["Coordinates of k are in the reciprocal axes of the conventional cell."], "structure": {"cell": {"a": 6.228, "b": 8.532, "c": 6.444, "beta": 90.97}, "sites": [["Na", "1a", 0, 0, 0], ["Sr", "2l", 0.5, 0.2485, 0.5], ["In", "1b", 0, 0.5, 0], ["Cl", "2m", 0.2533, 0, 0.3365], ["Cl", "2n", 0.2318, 0.5, 0.3339], ["Cl", "4o", 0.2285, 0.2821, 0.86]], "relaxed_in": "r²SCAN+rVV10", "starting_structure": "a calculated one from the Alexandria database"}, "values": {"band_gap_eV": 4.84, "gap_type": "indirect", "valence_top_at": "zone-boundary point k = (0.5, 0.5, 0)", "conduction_bottom_at": "Γ", "least_direct_gap_eV": 4.94, "least_direct_gap_at": "Γ", "band_gap_with_spin_orbit_eV": 4.84}, "ground_state": {"method": "r²SCAN+rVV10", "program": "dft", "energy_above_hull_meV_per_atom": 65, "band_gap_eV": 4.01, "magnetic_order": "none"}, "notes_on_the_results": {"notes": ["Spin–orbit coupling doesn't change the gap in r²SCAN on this structure, and so is taken not to change HSE06's."], "on_the_method": {"known_error": "In our tests on ten ionic halides to which it gave 4 to 6 eV, HSE06 was 1.1 to 2.6 eV narrower than the measured band gap."}}, "run_times": {"this_property": ["HSE06 single point with band energies (12 atoms, 20 k-points, bands at 8 k-points): 15 s on 16 vCPUs (Intel Xeon).", "r²SCAN single point, 2 runs (12 atoms): 12 s (36 k-points) and 29 s (108 k-points) on 4 vCPUs (Intel Xeon).", "r²SCAN single point with band energies (12 atoms, 36 k-points, bands at 88 k-points): 5 s on 16 vCPUs (AMD EPYC).", "r²SCAN single point with band energies (12 atoms, 36 k-points, bands at 20 k-points): 30 s on 4 vCPUs (Intel Xeon).", "r²SCAN+SOC single point with band energies (12 atoms, 36 k-points, with a search for the band edges over many further k-points): 18 s on 16 vCPUs (Intel Xeon).", "Together these used 15 vCPU-minutes.", "Of these, the runs added for a study of the band edges with spin–orbit coupling (methods run: r²SCAN, r²SCAN+SOC) used 11 vCPU-minutes.", "A calculation may also rest on runs that weren't added for it."]}}